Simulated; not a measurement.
{"formula": "K3Na(BO3)2", "space_group": "P-3m1", "property": "relaxed structure and formation energy", "method": {"name": "r²SCAN", "program": "dft", "known_error": "On oxides and halides in our tests, it missed measured formation enthalpies by 0.07 eV per atom and volumes by 1% on average. Its competing phases and elements may have used any of our builds. Put on one zero, their energies agreed within 0.13 meV per atom in nine of ten, but about one magnetic run in fifty ended in another state."}, "notes": ["A learned potential took the relaxation's first steps, and DFT finished it. No distortion of lower symmetry was looked for, except any that an order of spins or orbitals brings, so the crystal may be unstable against one.", "The hull is built from a list of measured and predicted phases of these elements, in the same method. Most of those were relaxed by a learned potential and then loosely by DFT, which in a few left the potential's cell as it was.", "A label such as K1 counts that element's sites, in the structure's order.", "The formation energy is relative to bcc K, bcc Na, α-rhombohedral B and O₂ molecules.", "Our list of phases has no other structure of this formula, so none was compared.", "Its gap is called direct or indirect in the zone of the magnetic cell, which is twice as large as the crystal's primitive cell and folds its bands.", "r²SCAN can choose the wrong magnetic order, or give one to a crystal that really has none."], "caution": "Some of these results are doubtful; see the notes after them.", "values": {"formation_energy_eV_per_atom": -2.016, "energy_above_hull_meV_per_atom": 69, "cohesive_energy_eV_per_atom": 4.77, "band_gap_eV": 1.05, "gap_is_direct": false, "least_direct_gap_eV": 1.18, "density_g_per_cm3": 2.27, "volume_Å3_per_atom": 15.71, "magnetic_order": "antiferromagnetic", "kind_of_order_is_decided_in_this_method": true, "net_moment_μB_per_formula_unit": 0.0, "dimensions_of_bonding": 3, "is_polar": false, "nearest_neighbours_Å": {"B–O": 1.36, "Na–O": 2.43, "K–O": 2.69}, "neighbours": {"K1": "6 O at 2.69 Å [KO₆ octahedron, angles 77 to 103°]", "K2": "9 O (6 at 2.86 and 3 at 3.16 Å)", "Na": "6 O at 2.43 Å [NaO₆ octahedron, angles 87 to 93°]", "B": "3 O at 1.36 Å", "O": "1 B at 1.36 Å, 1 Na at 2.43 Å and 4 K (1 at 2.69, 2 at 2.86 and 1 at 3.16 Å)"}, "shortest_distances_of_other_pairs_Å": {"K–B": 2.89, "K–Na": 3.35, "K–K": 3.84}, "lowest_mixture_of_other_formulas": [{"formula": "KBO2", "space_group": "R-3c", "share_of_atoms": 0.389, "formation_energy_eV_per_atom": -2.467, "structure_is_from": "the Materials Project"}, {"formula": "KNa2BO3", "space_group": "Pmmn", "share_of_atoms": 0.292, "formation_energy_eV_per_atom": -2.148, "structure_is_from": "the Materials Project"}, {"formula": "KO2", "space_group": "P2_1/c", "share_of_atoms": 0.167, "formation_energy_eV_per_atom": -0.941, "structure_is_from": "the Materials Project"}, {"formula": "K4B2O5", "space_group": "C2/c", "share_of_atoms": 0.153, "formation_energy_eV_per_atom": -2.24, "structure_is_by_analogy": true}], "energy_above_that_mixture_meV_per_atom": 69}, "structure": {"cell": {"a": 5.696, "c": 6.71}, "sites": [["K", "1a", 0, 0, 0], ["K", "2d", "1/3", "2/3", 0.2942], ["Na", "1b", 0, 0, 0.5], ["B", "2d", "1/3", "2/3", 0.7244], ["O", "6i", 0.1957, 0.8043, 0.7201]], "relaxed_in": "r²SCAN", "before_relaxation": {"source": "a calculated one from the Alexandria database", "space_group": "P-3m1", "cell": {"a": 5.774, "c": 6.868}, "sites": [["K", "1a", 0, 0, 0], ["K", "2d", "1/3", "2/3", 0.2957], ["Na", "1b", 0, 0, 0.5], ["B", "2d", "1/3", "2/3", 0.7257], ["O", "6i", 0.1964, 0.8036, 0.7218]]}}, "notes_on_the_results": {"notes": ["Through its 6 O, Na shares corners with 6 B. Through its 3 O, B shares corners with 3 Na. That count leaves out K.", "Where a spin is spread over several atoms, as here, the gap in r²SCAN was typically about half of HSE06's in our tests."]}, "run_times": {"relaxation_and_ground_state": ["The learned potential PET-MAD, first guess at the structure, which DFT may not use (12 atoms): 11 s on 4 vCPUs (AMD EPYC).", "r²SCAN single point, 13 runs: from 8 s (12 atoms, 100 k-points, light settings) to 33 s (12 atoms, 100 k-points, spin-polarised, light settings) on 4 vCPUs (Intel Xeon), summing to 4.6 min.", "r²SCAN single point, 5 runs (spin-polarised): from 5 s (24 atoms, 72 k-points, light settings) to 26 s (24 atoms, 144 k-points) on 16 vCPUs, summing to 70 s.", "r²SCAN relaxation (12 atoms, 5×5×5 k-mesh, spin-polarised, 7 steps): 14 s on 16 vCPUs (Intel Xeon).", "r²SCAN single point with band energies, 3 runs (24 atoms, 144 k-points, spin-polarised): from 16 s (bands at 35 k-points) to 65 s (bands at 85 k-points) on 16 vCPUs, summing to 1.9 min.", "Together these used 71 vCPU-minutes."]}}